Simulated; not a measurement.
{"formula": "ScMg2Au4Zn", "space_group": "R-3m", "property": "orbital make-up of the electronic states", "method": {"name": "r²SCAN, with Löwdin's projections of the states", "program": "our DFT code", "known_error": "In our tests on 61 crystals, our DFT code and VASP agreed within 0.05 eV on a centre and 1 point on a share nine times in ten, but another choice of orbitals often changes a share by 10 to 60% of itself, and typically moves a centre by 0.1 eV, or by 0.3 for an early metal's d and 0.7 for a metal's p."}, "notes": ["Our DFT code projects the states on free atoms' orbitals, made orthogonal by Löwdin's method, and our own script averages over energy, so counts and shares are approximate.", "A shell's centre is the mean energy of the middle 80% of its filled states, over all its element's atoms, and its marks are the means around their 10% and 90% points. Its count includes its share of the bonds, so a formally empty shell has one too.", "In our tests against measurement (in arXiv:1505.05245 and arXiv:2007.11150), r²SCAN put the d states of Zn and Cd 1.6 to 3.2 eV too high.", "Energies are from the Fermi level, and states are counted down to −12 eV, or −17 for Sc 3d and Zn 3d. A shell may have gaps between its marks, so its centre is a mean and needn't be a level. Weight in a distant band can pull a mark far out, and the centre too.", "Densities of states are of both spins, and are converged to about 5%, except beside narrow peaks and in dips. Those at the Fermi level are averaged over about 0.1 eV, so beside a steep edge they take in its tail.", "The d shell of Sc is wide enough to take in part of the neighbours' states, so its weight in the filled states and at the Fermi level can be too high.", "These states are calculated without spin–orbit coupling, which would split Au 5d."], "caution": "Some of these results are doubtful; see the notes after them.", "structure": {"cell": {"a": 4.623, "c": 22.736}, "sites": [["Sc", "3a", 0, 0, 0], ["Mg", "6c", 0, 0, 0.2483], ["Au", "6c", 0, 0, 0.1249], ["Au", "6c", 0, 0, 0.3801], ["Zn", "3b", 0, 0, 0.5]], "relaxed_in": "r²SCAN", "starting_structure": "a calculated one from the Alexandria database"}, "values": {"filled_shells": {"Sc 3d": {"electrons_per_atom": 2.0, "centre_eV": -2.65, "lower_mark_eV": -6.0, "upper_mark_eV": -0.2}, "Au 5d": {"electrons_per_atom": 9.7, "centre_eV": -5.11, "lower_mark_eV": -6.2, "upper_mark_eV": -3.9}, "Zn 3d": {"electrons_per_atom": 10.0, "centre_eV": -7.7, "lower_mark_eV": -7.8, "upper_mark_eV": -6.8}}, "states_at_the_fermi_level_per_eV_per_atom": 0.41, "mean_states_per_eV_per_atom_in_ranges_from_the_fermi_level": {"−1.5 to 0 eV": 0.33, "−0.3 to 0 eV": 0.37, "0 to 0.3 eV": 0.46, "0 to 1.5 eV": 0.41}, "shares_at_the_fermi_level_percent": {"Sc 3d": 35, "Au 5d": 8, "the rest": 57}, "states_at_the_fermi_level_per_eV_per_atom_of_its_element": {"Sc 3d": 1.14, "Au 5d": 0.068, "Zn 3d": 0.006}}, "ground_state": {"method": "r²SCAN", "program": "our DFT code", "energy_above_hull_meV_per_atom": 64, "magnetic_order": "none"}, "notes_on_the_results": {"notes": ["Within 1.5 eV of the Fermi level the density of states, per eV and atom and averaged over about 0.1 eV, is highest (0.52) at the upper end of that range. Within 1.5 eV of the Fermi level it is lowest (0.28) at −1.40 eV.", "The rest of the states lies in shells that aren't named, such as most elements' outer s, or in no orbital, as between the atoms. At the Fermi level it is so large that the named shells are a poor description. Most metals' empty p shells aren't projected on, so their neighbours' counts and shares take in part of that weight."]}, "run_times": {"this_property": ["Our DFT code, r²SCAN single point with density of states (8 atoms, 9×9×9 k-mesh, 17×17×17 k-mesh for the density of states): 25 s on 16 vCPUs (AMD EPYC)."]}}